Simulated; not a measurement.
{"formula": "YNi4In", "space_group": "F-43m", "property": "electric field gradients and quadrupole couplings", "method": {"name": "r²SCAN", "program": "our DFT code", "known_error": "In our tests on 74 crystals, 83 quadrupole couplings of various elements lay typically 10% from the measured ones, and within 25% four times in five, though small ones can be far off."}, "notes": ["The gradients are for atoms at rest. Vzz is the tensor's principal value of largest size. A coupling is the size of eQVzz/h, for the isotope's tabulated quadrupole moment Q (Stone, IAEA, INDC(NDS)-0833, 2021).", "Spin–orbit coupling is left out, which can move the gradients at and beside In. In our tests it moved some heavy elements' by next to nothing, and Bi's in Bi₂Se₃ by over half.", "The gradient at Ni is less sure than the known error says. In our repeats of gradients over 0.3 × 10²¹ V/m² that passed our other checks, our DFT code's and VASP's sizes differed by over a quarter at 17 of 48 sites of Ni and 12 of 44 of Ir, against 4% of all others."], "values": {"sites": {"Y": {"Vzz_1e21_V_per_m2": 0.0}, "Ni": {"Vzz_1e21_V_per_m2": -3.39, "asymmetry": 0.0, "Vzz_axis": "along ⟨111⟩", "isotope": "61Ni", "quadrupole_coupling_size_MHz": 13.3, "highest_NQR_line_MHz": 6.64}, "In": {"Vzz_1e21_V_per_m2": 0.0}}}, "structure": {"cell": {"a": 6.989}, "sites": [["Y", "4a", 0, 0, 0], ["Ni", "16e", 0.6238, 0.6238, 0.6238], ["In", "4c", 0.25, 0.25, 0.25]], "relaxed_in": "r²SCAN", "starting_structure": "a calculated one from the Materials Cloud three-dimensional crystals database, as copied in the data set Massive Atomic Diversity"}, "ground_state": {"method": "r²SCAN", "program": "our DFT code", "energy_above_hull_meV_per_atom": 0, "magnetic_order": "none"}, "notes_on_the_results": {"notes": ["By Löwdin's projections, Ni's d orbitals hold 8.88 electrons, and dxy + dx²−y² − (dxz + dyz)/2 − dz² is +0.09, with z along the axis of Vzz. These counts move charge from anions to cations, so they compare only between sites with like neighbours, and to about 0.03 electron. A positive imbalance makes Vzz more positive, but uneven p orbitals, which aren't counted, often outweigh it."]}, "run_times": {"this_property": ["Our DFT code, r²SCAN single point with electric field gradients, 2 runs (6 atoms): 22 s (13×13×13 k-mesh) and 36 s (17×17×17 k-mesh) on 4 vCPUs (AMD EPYC).", "Our DFT code, r²SCAN single point (6 atoms, 1,024 k-points): 6 s on 4 vCPUs (AMD EPYC).", "Together these used 4.3 vCPU-minutes."]}}